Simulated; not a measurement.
{"formula": "Na2TiF6", "space_group": "P321", "property": "orbital make-up of the electronic states", "method": {"name": "r²SCAN, with Löwdin's projections of the states", "program": "our DFT code", "known_error": "In our tests on 61 crystals, our DFT code and VASP agreed within 0.05 eV on a centre and 1 point on a share nine times in ten, but another choice of orbitals often changes a share by 10 to 60% of itself, and typically moves a centre by 0.1 eV, or by 0.3 for an early metal's d and 0.7 for a metal's p."}, "notes": ["Our DFT code projects the states on free atoms' orbitals, made orthogonal by Löwdin's method, and our own script averages over energy, so counts and shares are approximate.", "A shell's centre is the mean energy of the middle 80% of its filled states, over all its element's atoms, and its marks are the means around their 10% and 90% points. Its count includes its share of the bonds, so a formally empty shell has one too.", "What a shell has below the lowest energy that is counted, as in the 2s bands of N, O and F, is left out, so its count can be short.", "Energies are from the valence-band top, and states are counted down to −12 eV. A shell may have gaps between its marks, so its centre is a mean and needn't be a level. Weight in a distant band can pull a mark far out, and the centre too.", "The shares of the highest filled and the lowest empty state are means over any states that are degenerate with them. Those within 0.3 eV can differ, since a flatter band nearby can outweigh that state.", "The rest of the states lies in shells that aren't named, such as most elements' outer s, or in no orbital, as between the atoms. Most metals' empty p shells aren't projected on, so their neighbours' counts and shares take in part of that weight.", "The remaining notes are on the crystal's structure and ground state.", "The gap of a halide in r²SCAN is typically 25 to 35% too narrow, by our tests."], "values": {"filled_shells": {"Ti 3d": {"electrons_per_atom": 1.7, "centre_eV": -2.37, "lower_mark_eV": -2.7, "upper_mark_eV": -1.9}, "F 2p": {"electrons_per_atom": 5.6, "centre_eV": -1.15, "lower_mark_eV": -2.5, "upper_mark_eV": -0.1}}, "shares_within_0.3_eV_of_the_valence_band_top_percent": {"F 2p": 100}, "shares_within_0.3_eV_of_the_conduction_band_bottom_percent": {"Ti 3d": 82, "F 2p": 15, "the rest": 3}, "shares_of_the_highest_filled_state_percent": {"F 2p": 100}, "shares_of_the_lowest_empty_state_percent": {"Ti 3d": 81, "F 2p": 14, "the rest": 4}}, "structure": {"cell": {"a": 9.163, "c": 5.076}, "sites": [["Na", "3e", 0.3724, 0, 0], ["Na", "3f", 0.708, 0, 0.5], ["Ti", "1a", 0, 0, 0], ["Ti", "2d", "1/3", "2/3", 0.5001], ["F", "6g", 0.0837, 0.1933, 0.7898], ["F", "6g", 0.1407, 0.5904, 0.7108], ["F", "6g", 0.2252, 0.4728, 0.2897]], "relaxed_in": "r²SCAN", "starting_structure": "a calculated one from the Materials Project"}, "ground_state": {"method": "r²SCAN", "program": "our DFT code", "energy_above_hull_meV_per_atom": 0, "magnetic_order": "none"}, "run_times": {"this_property": ["Our DFT code, r²SCAN single point with density of states (27 atoms, 80 k-points, 539-point k-mesh for the density of states): 45 s on 16 vCPUs (AMD EPYC)."]}}